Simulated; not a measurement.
{"formula": "ZnSeO4", "space_group": "Cmcm", "property": "Seebeck coefficient against doping and temperature", "of": {"carriers": "holes"}, "method": {"name": "Boltzmann equation at a constant relaxation time, on HSE06's bands with spin–orbit coupling, as our own script fitted them to its levels and r²SCAN's", "program": "The DFT code and BoltzTraP2 26.3.1", "known_error": "In our only tests with gaps over 1 eV in r²SCAN, on three oxides and TiCoSb, whose gaps reach 2.2 eV, it fell short of all 14 measured coefficients, typically by a third."}, "notes": ["BoltzTraP2 interpolated the bands from 169 k-points that symmetry leaves distinct, and misses further points near the edges by about 2 meV.", "Each mass is that of one parabolic band with as many holes and the same conductivity or Seebeck coefficient.", "The values without an axis are for grains of all orientations side by side.", "While one sign of carrier conducts, the coefficient depends on how the relaxation time changes with energy, and not on its length. The second set of values has scattering in proportion to the density of states, which in doped crystals missed measurements by more, nearly always falling short, and sometimes had the wrong sign.", "Doping only moves the Fermi level in the static crystal's bands, which is crude at 10²¹ per cm³. Phonon drag and polarons are left out, and whether the crystal can be so doped or so heated isn't calculated.", "The remaining notes are on the crystal's structure and ground state.", "The gap in r²SCAN is typically 20 to 30% too narrow, by our tests."], "caution": "Some of these results are doubtful; see the notes after them.", "values": {"net_doping_per_cm3": [1e+18, 1e+19, 1e+20, 1e+21], "seebeck_coefficient_microvolt_per_K": {"300 K": [636, 438, 245, 87], "600 K": [730, 532, 336, 157], "900 K": [789, 590, 393, 206]}, "seebeck_coefficient_with_scattering_by_density_of_states_microvolt_per_K": {"300 K": [576, 379, 193, 44], "600 K": [666, 468, 272, 93], "900 K": [719, 520, 323, 135]}, "seebeck_coefficient_by_axis_microvolt_per_K": {"a": {"300 K": [623, 425, 233, 84], "600 K": [728, 530, 334, 164], "900 K": [802, 604, 408, 225]}, "b": {"300 K": [644, 446, 251, 87], "600 K": [731, 533, 336, 154], "900 K": [783, 584, 387, 197]}, "c": {"300 K": [642, 444, 251, 89], "600 K": [732, 534, 337, 154], "900 K": [782, 584, 386, 195]}}, "conductivity_over_relaxation_time_1e18_per_ohm_m_s": {"300 K": [0.015, 0.15, 1.4, 13], "600 K": [0.013, 0.13, 1.3, 11], "900 K": [0.011, 0.11, 1.1, 9.8]}, "conductivity_over_relaxation_time_by_axis_1e18_per_ohm_m_s": {"a": {"300 K": [0.015, 0.15, 1.4, 12], "600 K": [0.012, 0.12, 1.2, 11], "900 K": [0.01, 0.1, 1.0, 9.6]}, "b": {"300 K": [0.015, 0.15, 1.5, 14], "600 K": [0.013, 0.13, 1.3, 12], "900 K": [0.011, 0.11, 1.1, 10]}, "c": {"300 K": [0.014, 0.14, 1.4, 13], "600 K": [0.013, 0.13, 1.3, 12], "900 K": [0.011, 0.11, 1.0, 9.6]}}, "fermi_level_below_the_valence_band_top_eV": {"300 K": [-0.12, -0.06, 0.0, 0.11], "600 K": [-0.31, -0.19, -0.07, 0.08], "900 K": [-0.52, -0.34, -0.16, 0.04]}, "conductivity_mass_in_electron_masses": {"300 K": [1.9, 1.9, 2.0, 2.2], "600 K": [2.2, 2.2, 2.2, 2.5], "900 K": [2.6, 2.6, 2.7, 2.9]}, "seebeck_mass_in_electron_masses": {"300 K": [3.0, 3.0, 3.0, 3.0], "600 K": [3.1, 3.1, 3.1, 3.3], "900 K": [3.3, 3.3, 3.3, 3.4]}, "highest_power_factor_over_relaxation_time_1e10_W_per_m_K2_s": {"300 K": 11, "600 K": 28, "900 K": 41}, "doping_at_that_power_factor_per_cm3": {"300 K": 4e+20, "600 K": 1e+21, "900 K": 1e+21}, "seebeck_coefficient_at_that_power_factor_microvolt_per_K": {"300 K": 143, "600 K": 157, "900 K": 206}, "gap_of_these_bands_eV": 4.25}, "structure": {"cell": {"a": 5.482, "b": 8.143, "c": 6.526}, "sites": [["Zn", "4a", 0, 0, 0], ["Se", "4c", 0, 0.3509, 0.25], ["O", "8f", 0, 0.2437, 0.0391], ["O", "8g", 0.2456, 0.4723, 0.25]], "relaxed_in": "r²SCAN", "starting_structure": "a calculated one from the Open Quantum Materials Database"}, "ground_state": {"method": "r²SCAN", "program": "dft", "energy_above_hull_meV_per_atom": 0, "magnetic_order": "none"}, "notes_on_the_results": {"notes": ["The bands are r²SCAN's, corrected by a fit to HSE06's own levels at 54 k-points. Near the edges the fit misses a point that is left out of it by about 13 meV, on average.", "The bands have a gap of 4.25 eV, against a gap of 2.88 eV in r²SCAN with spin–orbit coupling.", "Within 0.3 eV of their top, the valence bands have maxima at the zone-boundary point k = (0, 1, 0) (one valley, shared by 2 bands). Here k is in the reciprocal axes of the conventional cell. Valleys with a barrier of under 15 meV between them count as one.", "The highest power factor is sought among the dopings of 10¹⁷ to 10²¹ per cm³ that give the coefficient the carriers' own sign, and leave the Fermi level within 0.5 eV of the gap. At 600 and 900 K it is still rising at one of those limits."]}, "run_times": {"this_property": ["r²SCAN+SOC single point with band energies, 5 runs (12 atoms, 60 k-points): from 9 s (bands at 33 k-points) to 28 s (bands at 110 k-points) on 16 vCPUs, summing to 69 s.", "r²SCAN+SOC single point with band energies (12 atoms, 60 k-points, bands at 4 k-points): 24 s on 4 vCPUs (Intel Xeon).", "Gaussian-process model of a hybrid's correction to the bands, 4 runs: 1 to 2 s each on 4 vCPUs (AMD EPYC), summing to 7 s.", "HSE06+SOC single point with band energies, 3 runs (12 atoms, 36 k-points, light settings): from 96 s (bands at 18 k-points) to 2.3 min (bands at 12 k-points) on 16 vCPUs (Intel Xeon), summing to 5.9 min.", "BoltzTraP2, band interpolation and Boltzmann transport (12 atoms, 9 bands, 169 irreducible k-points): 5 s on 4 vCPUs (AMD EPYC).", "BoltzTraP2, band interpolation and search for valleys (12 atoms, 9 bands, 169 irreducible k-points): 2 s on 4 vCPUs (AMD EPYC).", "Together these used 1.9 vCPU-hours."]}}